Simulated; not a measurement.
{"formula": "C2H3Cd2N3O5S", "space_group": "C2/c", "property": "band gap", "method": {"name": "HSE06, without phonons or spin–orbit coupling, but for the values that name the coupling", "program": "dft", "known_error": "In our tests on crystals other than halides to which it gave 4 to 6 eV, HSE06 missed 14 measured band gaps by 0.4 eV on average, nearly always too narrow, and 28 edges of absorption by as much, either way."}, "values": {"band_gap_eV": 5.4, "gap_type": "direct", "valence_top_at": "Γ", "conduction_bottom_at": "Γ", "least_direct_gap_eV": 5.4, "band_gap_with_spin_orbit_eV": 5.4}, "structure": {"cell": {"a": 18.798, "b": 6.75, "c": 12.199, "beta": 110.74}, "sites": [["Cd", "8f", 0.0417, 0.1477, 0.3988], ["Cd", "8f", 0.1083, 0.4881, 0.7151], ["C", "8f", 0.221, 0.0668, 0.5571], ["C", "8f", 0.2285, 0.1617, 0.7252], ["O", "8f", 0.0186, 0.1703, 0.9555], ["O", "8f", 0.0213, 0.4966, 0.3862], ["O", "8f", 0.0738, 0.1914, 0.2386], ["O", "8f", 0.1032, 0.2519, 0.853], ["O", "8f", 0.1292, 0.381, 0.0488], ["N", "8f", 0.1545, 0.1488, 0.5453], ["N", "8f", 0.1593, 0.2102, 0.6545], ["N", "8f", 0.2304, 0.427, 0.3313], ["H", "8f", 0.1086, 0.0919, 0.231], ["H", "8f", 0.2339, 0.002, 0.4854], ["H", "8f", 0.25, 0.1927, 0.8179], ["S", "8f", 0.0696, 0.3261, 0.9378]], "relaxed_in": "r²SCAN+rVV10", "starting_structure": "a measured one from the Crystallography Open Database"}, "ground_state": {"method": "r²SCAN+rVV10", "program": "dft", "energy_above_hull_meV_per_atom": 175, "band_gap_eV": 4.26, "magnetic_order": "none"}, "notes_on_the_results": {"notes": ["Spin–orbit coupling doesn't change the gap in r²SCAN on this structure, and so is taken not to change HSE06's."]}, "run_times": {"this_property": ["HSE06 single point with band energies (64 atoms, 9 k-points, bands at 5 k-points): 48 s on 16 vCPUs (AMD EPYC).", "r²SCAN single point, 2 runs (64 atoms): 9 s (16 k-points) and 21 s (60 k-points) on 16 vCPUs (AMD EPYC).", "r²SCAN single point with band energies, 2 runs (64 atoms, 16 k-points): 22 s (bands at 27 k-points) and 33 s (bands at 50 k-points) on 16 vCPUs (AMD EPYC).", "r²SCAN+SOC single point with band energies (64 atoms, 16 k-points, with a search for the band edges over many further k-points): 59 s on 16 vCPUs (AMD EPYC).", "Together these used 51 vCPU-minutes.", "Of these, the runs added for a study of the band edges with spin–orbit coupling (methods run: r²SCAN, r²SCAN+SOC) used 38 vCPU-minutes.", "A calculation may also rest on runs that weren't added for it."]}}